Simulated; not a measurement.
{"formula": "LaMgAuZn", "space_group": "F-43m", "property": "plasma frequency and Fermi velocity", "method": {"name": "r²SCAN", "program": "The DFT code and BoltzTraP2 26.3.1", "known_error": "In our tests on 28 metals, its plasma frequencies missed the measured ones by 13% in the median and were mostly too high, most of all in the magnets Fe and FeSn, at 1.7 and 2.6 times the measured."}, "notes": ["BoltzTraP2 interpolated the bands from 511 irreducible k-points. The sums over the Fermi surface are at 300 K, without spin–orbit coupling. The plasma frequency is Drude's, unscreened. All electrons are taken to have one mean free path λ, which isn't calculated. Correlations that make electrons heavier are left out."], "structure": {"cell": {"a": 7.111}, "sites": [["La", "4a", 0, 0, 0], ["Mg", "4b", 0.5, 0.5, 0.5], ["Au", "4c", 0.25, 0.25, 0.25], ["Zn", "4d", 0.75, 0.75, 0.75]], "relaxed_in": "r²SCAN", "starting_structure": "a calculated one from the Alexandria database"}, "values": {"plasma_frequency_eV": 4.08, "rms_fermi_velocity_1e5_m_per_s": 5.43, "resistivity_times_mean_free_path_1e-16_ohm_m2": 17.0}, "ground_state": {"method": "r²SCAN", "program": "dft", "energy_above_hull_meV_per_atom": 55, "magnetic_order": "none"}, "notes_on_the_results": {"notes": ["On their own k-mesh, these sums have 0.49 states per eV and atom at the Fermi level."]}, "run_times": {"this_property": ["r²SCAN single point with band energies, 7 runs (4 atoms, 8×8×8 k-mesh): from 8 s (bands at 35 k-points) to 20 s (bands at 320 k-points) on 4 vCPUs (AMD EPYC), summing to 1.8 min.", "BoltzTraP2, band interpolation and Boltzmann transport, 4 runs (4 atoms, 3 bands): from 8 s (35 irreducible k-points) to 11 s (511 irreducible k-points) on 4 vCPUs (Intel Xeon), summing to 37 s.", "Together these used 9.5 vCPU-minutes."]}}